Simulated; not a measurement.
{"formula": "BaSr2Ga", "space_group": "Cmcm", "property": "plasma frequency and Fermi velocity", "method": {"name": "r²SCAN", "program": "The DFT code and BoltzTraP2 26.3.1", "known_error": "In our tests on 28 metals, its plasma frequencies missed the measured ones by 13% in the median and were mostly too high, most of all in the magnets Fe and FeSn, at 1.7 and 2.6 times the measured."}, "notes": ["BoltzTraP2 interpolated the bands from 308 irreducible k-points. The sums over the Fermi surface are at 300 K, without spin–orbit coupling. The plasma frequency is Drude's, unscreened. All electrons are taken to have one mean free path λ, which isn't calculated. Correlations that make electrons heavier are left out.", "These are the figures of the magnetic order that is given, and can change much with that order."], "caution": "Some of these results are doubtful; see the notes after them.", "structure": {"cell": {"a": 5.71, "b": 13.974, "c": 8.708}, "sites": [["Ba", "4c", 0, 0.0499, 0.25], ["Sr", "8f", 0, 0.3377, 0.0379], ["Ga", "4c", 0, 0.8074, 0.25]], "relaxed_in": "r²SCAN", "starting_structure": "a calculated one from the Alexandria database"}, "values": {"plasma_frequency_eV": 0.94, "rms_fermi_velocity_1e5_m_per_s": 2.47, "resistivity_times_mean_free_path_1e-16_ohm_m2": 165, "lowest_plasma_frequency_eV": 0.92, "highest_plasma_frequency_eV": 0.96, "resistivity_times_mean_free_path_along_best_axis_1e-16_ohm_m2": 162, "resistivity_times_mean_free_path_along_worst_axis_1e-16_ohm_m2": 172, "spin_polarisation_of_current_percent": -21}, "ground_state": {"method": "r²SCAN", "program": "dft", "energy_above_hull_meV_per_atom": 29, "magnetic_order": "ferromagnetic", "kind_of_order_is_decided_in_this_method": false}, "notes_on_the_results": {"notes": ["The plasma frequency is 0.96 eV along c, 0.93 along a and 0.92 along b, with a root mean square of 0.94.", "The resistivity times λ is 162 × 10⁻¹⁶ Ω m² along c, 162 along b and 172 along a, with a harmonic mean of 165.", "The mean plasma frequency is 0.59 eV for the majority spin and 0.73 eV for the minority spin, which add in squares. In these sums the two spins have 0.15 and 0.09 states per eV and atom, with root-mean-square velocities of 1.98 and 3.08 × 10⁵ m/s. With one relaxation time, the current's spin polarisation is 21%, in favour of the minority spin.", "In this method it has few carriers, whose number rests on a slight overlap of the bands, so these figures are only rough.", "The remaining notes are on the crystal's structure and ground state.", "The magnetic order is undecided, since a rougher run with opposed spins, which are slight within the atomic spheres, ended near or below parallel spins and wasn't followed up. DFT often gives a metal weak moments that the real one lacks, so this one's may not be real."]}, "run_times": {"this_property": ["r²SCAN single point with band energies, 5 runs (8 atoms, 300 k-points, spin-polarised): from 42 s (bands at 52 k-points) to 71 s (bands at 320 k-points) on 16 vCPUs (Intel Xeon), summing to 4.5 min.", "BoltzTraP2, band interpolation and Boltzmann transport, 3 runs (8 atoms, 12 bands): from 2 s (52 irreducible k-points) to 3 s (308 irreducible k-points) on 4 vCPUs (Intel Xeon), summing to 8 s.", "Together these used 72 vCPU-minutes."]}}